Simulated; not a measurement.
{"formula": "SrPb2As2", "space_group": "R-3m", "property": "plasma frequency and Fermi velocity", "method": {"name": "r²SCAN+rVV10", "program": "The DFT code and BoltzTraP2 26.3.1", "known_error": "In our tests on 28 metals, its plasma frequencies missed the measured ones by 13% in the median and were mostly too high, most of all in the magnets Fe and FeSn, at 1.7 and 2.6 times the measured."}, "notes": ["The remaining notes are on the crystal's structure and ground state.", "The ground state's two gaps alone don't show whether spin–orbit coupling has inverted the bands."], "caution": "Some of these results are doubtful; see the notes after them.", "values": {"plasma_frequency_eV": null, "rms_fermi_velocity_1e5_m_per_s": null, "resistivity_times_mean_free_path_1e-16_ohm_m2": null}, "structure": {"cell": {"a": 4.295, "c": 28.141}, "sites": [["Sr", "3a", 0, 0, 0], ["Pb", "6c", 0, 0, 0.2143], ["As", "6c", 0, 0, 0.4016]], "relaxed_in": "r²SCAN+rVV10", "starting_structure": "a calculated one from the Alexandria database"}, "ground_state": {"method": "r²SCAN+rVV10", "program": "dft", "energy_above_hull_meV_per_atom": 0, "magnetic_order": "none"}, "notes_on_the_results": {"notes": ["BoltzTraP2 interpolated the bands from 8636 irreducible k-points. The sums over the Fermi surface are at 300 K, without spin–orbit coupling. The plasma frequency is Drude's, unscreened. All electrons are taken to have one mean free path λ, which isn't calculated. Correlations that make electrons heavier are left out. The figures below failed a check, so they are only a guide, and aren't given as values.", "The plasma frequency is 0.14 eV in all directions. The root-mean-square velocity is 3.23 × 10⁵ m/s. On their own k-mesh, these sums have 0.002 states per eV and atom at the Fermi level.", "The resistivity times λ is 9900 × 10⁻¹⁶ Ω m² in the ab plane and 7000 along c, with a harmonic mean of 8700. A product of over 999 isn't given as a value, since it is only rough, and the k-mesh's noise can make it far too low.", "With under 0.02 states per eV and atom at the Fermi level the sums are unsure, since the k-meshes may miss or misjudge such small pockets of carriers. The valence and conduction bands overlap by next to nothing, if at all, so the number of carriers depends strongly on the temperature.", "These figures aren't quite converged: between the two densest k-meshes that were used, the lowest, the middle and the highest plasma frequency differ by 0.00, 0.00 and 0.01 eV, and their root mean square by 3%.", "A plasma frequency under 0.2 eV may be mostly the k-mesh's noise.", "The remaining notes are on the crystal's structure and ground state.", "The ground state's bands, in r²SCAN+rVV10, touch or overlap only slightly, and that functional can close a real gap."]}, "run_times": {"this_property": ["r²SCAN+rVV10 single point with band energies, 2 runs (5 atoms, 392 k-points): 14 s (bands at 66 k-points) and 20 s (bands at 144 k-points) on 4 vCPUs (Intel Xeon).", "r²SCAN+rVV10 single point with band energies, 11 runs (5 atoms, 392 k-points): from 6 s (bands at 320 k-points) to 40 s (bands at 2,879 k-points) on 16 vCPUs (Intel Xeon), summing to 3.5 min.", "BoltzTraP2, band interpolation and Boltzmann transport, 5 runs (5 atoms, 2 bands): from 2 s (66 irreducible k-points) to 48 s (3,000 irreducible k-points) on 4 vCPUs (AMD EPYC), summing to 65 s.", "BoltzTraP2, band interpolation and Boltzmann transport (5 atoms, 2 bands, 8,636 irreducible k-points): 4.2 min on 32 vCPUs (AMD EPYC).", "Together these used 3.3 vCPU-hours."]}}